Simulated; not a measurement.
{"formula": "BaNb2O6", "space_group": "C222_1", "property": "surface energy and band edges", "of": {"face": "(0 0 1)", "terminations": ["half a plane of Ba2O2, with 3 O at 1.44 Å beneath it as cut", "half a plane of Ba2O2, with 3 O at 1.44 Å beneath it as cut"]}, "method": {"name": "r²SCAN on a slab, with HSE06 for the band edges that are marked so", "program": "dft", "known_error": "In our tests on ten faces, ionisation energies were on average 0.4 eV off in HSE06 and 0.8 in r²SCAN, and up to 1.1 and 1.7 too low (MgO), and seven faces' affinities 0.3 and 0.4 eV off on average, and up to 0.9 and 1.2; the surface energy is untested."}, "notes": ["The cut leaves half of one plane on each side, and a face that ends in a whole plane can have very different values.", "The cut breaks 22.9 Ba–O (2.75 to 3.18 Å) and 4.2 Nb–O (1.97 Å) bonds per nm², for the two new faces together.", "The slab's two sides end in the same planes, but their atoms may lie differently, so its energy and stress are their means, and any pair of numbers has one for each.", "The slab is bare and stoichiometric. A learned potential (PET-OMat) chose its cut and starting positions, from which r²SCAN relaxed it, with its middle held. A reconstruction may have been missed.", "The remaining notes are on the crystal's structure and ground state.", "A real form can lie above another if it is made at high pressure or temperature. DFT can also misrank two forms, as r²SCAN puts rutile above anatase, and hcp Co above bcc.", "In a wide-gap oxide of Ti, V, Nb, Ta, Mo or W, the gap in r²SCAN is typically 0 to 15% below the measured edge of absorption, by our tests."], "caution": "Some of these results are doubtful; see the notes after them.", "structure": {"cell": {"a": 7.821, "b": 12.28, "c": 10.34}, "sites": [["Ba", "4b", 0, 0.0735, 0.25], ["Ba", "4b", 0, 0.6304, 0.25], ["Nb", "8c", 0.2284, 0.3617, 0.0722], ["Nb", "8c", 0.2318, 0.1431, 0.9228], ["O", "4a", 0.1979, 0, 0], ["O", "4a", 0.8089, 0, 0], ["O", "8c", -0.0003, 0.3799, 0.4649], ["O", "8c", -0.0021, 0.1589, 0.6146], ["O", "8c", 0.2197, 0.201, 0.3914], ["O", "8c", 0.2147, 0.4189, 0.25], ["O", "8c", 0.2191, 0.2035, 0.1078]], "relaxed_in": "r²SCAN", "starting_structure": "a measured one from the Crystallography Open Database", "slab": {"atoms": 72, "thickness_A": 20.7, "surface_cell": {"a": 7.28, "b": 7.28, "gamma": 115.0}}}, "values": {"mean_surface_energy_J_per_m2": 0.89, "ionisation_energy_eV": [5.78, 5.74], "electron_affinity_eV": [2.33, 2.3], "ionisation_energy_hse06_eV": [6.53, 6.51], "electron_affinity_hse06_eV": [2.08, 2.06], "mean_tensile_surface_stress_averaged_over_directions_N_per_m": 0.3, "outer_atoms_move_out_from_slab_middle_A": [{"Ba": -0.45, "O": 0.16}, {"O": 0.1, "Ba": -0.38}]}, "ground_state": {"method": "r²SCAN", "program": "dft", "energy_above_hull_meV_per_atom": 7, "magnetic_order": "none"}, "notes_on_the_results": {"notes": ["The surface energy isn't converged with thickness: a thinner slab gives 0.98 J/m².", "The surface stress isn't converged with thickness: a thinner slab gives 0.1 N/m.", "Another cut of this face gives 0.94 J/m², as the mean of its two sides.", "Another cut of this face gives 1.29 J/m².", "The remaining notes are on the crystal's structure and ground state.", "The crystal lies 7 meV per atom above another structure of this formula, a measured one (COD 1534920) in space group P2_1/c."]}, "run_times": {"this_property": ["The learned potential PET-OMat, first guess at the structure, which DFT may not use (36 atoms): 12 s on 4 vCPUs (AMD EPYC).", "The learned potential PET-OMat, screening and relaxations of candidate slabs, 5 runs: from 3.5 min (at most 128 atoms, 1 face) to 13 min (at most 128 atoms, 11 faces) on 16 vCPUs (AMD EPYC), summing to 36 min.", "r²SCAN relaxation in a fixed cell, 12 runs (cell with vacuum): from 39 s (36 atoms, 9 k-points, 8 steps) to 3.9 min (144 atoms, 6 k-points, 9 steps) on 16 vCPUs (AMD EPYC), summing to 19 min.", "r²SCAN single point, 18 runs: from 17 s (36 atoms, 9 k-points, cell with vacuum) to 2.3 min (144 atoms, 6 k-points, cell with vacuum) on 16 vCPUs (AMD EPYC), summing to 13 min.", "r²SCAN single point, 6 runs: from 27 s (36 atoms, 3×3×3 k-mesh) to 47 s (36 atoms, 24 k-points) on 4 vCPUs (AMD EPYC), summing to 3.7 min.", "r²SCAN single point with band energies, 6 runs (cell with vacuum): from 80 s (72 atoms, 9 k-points, bands at 20 k-points) to 4.9 min (144 atoms, 6 k-points, bands at 14 k-points) on 16 vCPUs (AMD EPYC), summing to 14 min.", "r²SCAN single point with band energies, 2 runs (36 atoms, bands at 1 k-point): 23 s (16 k-points) and 27 s (18 k-points) on 4 vCPUs (AMD EPYC).", "HSE06 single point with band energies (36 atoms, 16 k-points, bands at 4 k-points): 90 s on 16 vCPUs (AMD EPYC).", "HSE06 single point, 5 runs (cell with vacuum): from 7.2 min (36 atoms, 4 k-points) to 90 min (72 atoms, 4 k-points) on 16 vCPUs (AMD EPYC), summing to 2.8 h.", "HSE06 single point, unfinished (72 atoms, 4 k-points, cell with vacuum): 5.6 h on 16 vCPUs (AMD EPYC).", "Together these used 156 vCPU-hours.", "These runs were for 6 cuts of its faces together."]}}